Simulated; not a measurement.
{"formula": "CoO", "space_group": "R-3m", "property": "the optical frequencies, with the atoms that move in each", "method": {"name": "lattice dynamics at Γ, starting from the crystal as relaxed in PBE+U (U = 3.32 eV on Co)", "program": "our DFT code", "run_in": "PBE+U", "as_run": ["Our DFT code calculated the vibrations at Γ by perturbation theory in PBE+U, for the relaxed crystal, in its magnetic order."], "in_general": "The harmonic frequencies at the zone centre of the primitive cell are calculated in the ground state's own method and magnetic order, for a metal or an insulator. They leave out the longitudinal shift, anharmonicity and the rest of the zone, so they can't show that a crystal is stable. Against 15 or more crystals' measurements, r²SCAN's and HSE06's highest frequency was typically 2 or 3% off, more if soft. Our DFT code gives the force constants, or VASP the forces on displaced atoms, from which our own scripts take them. The scripts impose the crystal's symmetry and the acoustic sum rule, and find the modes."}, "notes": ["Our DFT code calculated the vibrations at Γ by perturbation theory in PBE+U, for the relaxed crystal, in its magnetic order."], "values": {"lowest_optical_vibration_at_Γ_in_cm⁻¹": 270, "highest_vibration_at_Γ_without_the_longitudinal_shift_in_cm⁻¹": 332}, "structure": {"cell": {"a": 3.056, "c": 7.408}, "sites": [["Co", "3a", 0, 0, 0], ["O", "3b", 0, 0, 0.5]], "relaxed_in": "PBE+U (U = 3.32 eV on Co)", "starting_structure": "a measured one from the Crystallography Open Database"}, "notes_on_the_results": {"notes": ["Optical vibrations at Γ in cm⁻¹, each with the element that has the largest share of its kinetic energy: 270 (79% O), 332 (×2, 79% O). In a polar crystal these are the transverse frequencies.", "Each element's frequency in cm⁻¹, if one of its atoms moved in every primitive cell, all in step, with the other atoms held, as a root mean square over sites and directions: Co 145 and O 277. That leaves out the forces between an atom and its own copies, the nearest 3.0 Å away, so an atom that moved alone could be far faster. The root mean square of all the frequencies at Γ, with the three acoustic ones as zero, is 221 cm⁻¹."]}, "run_times": {"this_calculation": ["Our DFT code, PBE+U DFPT Γ-point phonons with their ground state (4 atoms, 392 k-points, spin-polarised): 52 s on 4 vCPUs (Intel Xeon)."]}}